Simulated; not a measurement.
{"formula": "V4O5F7", "space_group": "P1", "property": "Bader charges", "method": {"name": "r²SCAN+U (U = 1 eV on V), with Bader's analysis of the density", "program": "our DFT code", "known_error": "In our tests on over 100 crystals, our DFT code's and VASP's mean charges of an element differed by 0.01 e in the median, and by about 0.3 e at most, in perchlorates, where our DFT code's match a calculation with all the electrons."}, "notes": ["Sites are numbered by element in the order of the structure's list, and are given only where an element's atoms differ by 0.05 e or more.", "A Bader charge is not an oxidation state: in a salt it's usually smaller, and in an alloy it also counts how the atoms share the space.", "Our own script averages the atoms' charges, and gives any maximum of the density on a bond between two like atoms of a non-metal or metalloid to those atoms.", "The remaining notes are on the crystal's structure and ground state.", "In our tests on five chlorides and bromides, the gap in r²SCAN with a U was up to 1.5 eV too narrow. We have tested no fluoride, whose gap may be several eV too narrow.", "r²SCAN+U can choose the wrong magnetic order, or give one to a crystal that really has none.", "A U can give moments to a compound with one d electron that really has none, as it does the metal SrVO₃, and VO₂, whose ions really pair."], "caution": "The crystal's structure or ground state is in some doubt; see the notes after the results.", "values": {"mean_charges_e": {"V": 2.31, "O": -0.86, "F": -0.7}, "charges_of_unlike_sites_e": {"V1": 2.27, "V2": 2.27, "V3": 2.41, "V4": 2.28, "O1": -0.84, "O2": -0.85, "O3": -0.9, "O4": -0.86, "O5": -0.84}, "mean_basin_volumes_Å3": {"V": 7.0, "O": 15.0, "F": 13.6}}, "structure": {"cell": {"a": 5.159, "b": 5.334, "c": 7.263, "alpha": 91.86, "beta": 89.89, "gamma": 89.82}, "sites": [["V", "1a", 0, 0, 0], ["V", "1a", 0.0769, 0.0766, 0.498], ["V", "1a", 0.4835, 0.5096, 0.9906], ["V", "1a", 0.564, 0.5851, 0.5148], ["O", "1a", 0.2548, 0.3188, 0.0437], ["O", "1a", 0.3182, 0.2582, 0.4625], ["O", "1a", 0.4469, 0.5431, 0.764], ["O", "1a", 0.7501, 0.8244, 0.5457], ["O", "1a", 0.8165, 0.7608, 0.9689], ["F", "1a", 0.1412, 0.0232, 0.756], ["F", "1a", 0.2463, 0.7557, 0.4488], ["F", "1a", 0.3173, 0.818, 0.063], ["F", "1a", 0.622, 0.5334, 0.2497], ["F", "1a", 0.75, 0.2627, 0.953], ["F", "1a", 0.8212, 0.3281, 0.5641], ["F", "1a", 0.9265, 0.0624, 0.2562]], "relaxed_in": "r²SCAN+U (U = 1 eV on V)", "starting_structure": "a calculated one from the Materials Project"}, "ground_state": {"method": "r²SCAN+U", "program": "our DFT code", "energy_above_hull_meV_per_atom": 28, "magnetic_order": "ferrimagnetic", "kind_of_order_is_decided_in_this_method": false}, "notes_on_the_results": {"notes": ["The remaining notes are on the crystal's structure and ground state.", "Another structure of this formula, one from the Materials Project in space group P1 too but with its atoms arranged differently, lies 23 meV per atom below the crystal.", "The magnetic order is undecided, since the lowest states are too close to rank with confidence.", "The gap depends on the order: in r²SCAN+U and on the same k-points, another state, with opposed spins and no net moment, has a gap that is 0.07 eV wider."]}, "run_times": {"this_property": ["Our DFT code, r²SCAN+U single point with Bader charges (16 atoms, 192 k-points, spin-polarised): 98 s on 16 vCPUs (Intel Xeon)."]}}